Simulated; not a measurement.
{"formula": "SbF4", "space_group": "P2_1/c", "property": "spin–orbit splittings at the band edges", "method": {"name": "r²SCAN with spin–orbit coupling", "program": "dft", "known_error": "In our tests on 11 semiconductors with no atom heavier than tellurium, r²SCAN's split-off energies were typically 5% under the measured ones (in Carrier and Wei, arXiv:cond-mat/0403409), while its gaps are usually too narrow, and its spin splittings have had only one test against measurement (Sakano et al., arXiv:1205.3005)."}, "notes": ["The bands, and so the gap, were made self-consistent with spin–orbit coupling, with no atom moved.", "The crystal has an inversion, which with time reversal keeps every level twofold, so no band's spins are split.", "Coordinates of k are in the reciprocal axes of the conventional cell.", "The remaining notes are on the crystal's structure and ground state.", "The gap of a halide in r²SCAN+rVV10 is typically 25 to 35% too narrow, by our tests."], "values": {"r²SCAN_gap_without_the_coupling_eV": 4.08, "r²SCAN_gap_with_the_coupling_eV": 4.07, "valence_top_at": "zone-boundary point k = (0.5, 0, 0)", "conduction_bottom_at": "Γ", "valence_spin_splitting_meV": 0, "valence_spin_splitting_coefficient_α_eV_Å": 0, "conduction_spin_splitting_meV": 0, "conduction_spin_splitting_coefficient_α_eV_Å": 0}, "structure": {"cell": {"a": 9.214, "b": 11.864, "c": 11.575, "beta": 107.39}, "sites": [["Sb", "4e", 0.1013, 0.1522, 0.3493], ["Sb", "4e", 0.2558, 0.0737, 0.0575], ["Sb", "4e", 0.2773, 0.6628, 0.9589], ["Sb", "4e", 0.304, 0.0956, 0.7087], ["F", "4e", 0.1075, 0.1744, 0.9558], ["F", "4e", 0.1297, 0.6922, 0.0376], ["F", "4e", 0.142, 0.5515, 0.4878], ["F", "4e", 0.1437, 0.0789, 0.174], ["F", "4e", 0.1477, 0.2015, 0.742], ["F", "4e", 0.1469, 0.5391, 0.8735], ["F", "4e", 0.1526, 0.1101, 0.5417], ["F", "4e", 0.1748, 0.7546, 0.8272], ["F", "4e", 0.173, 0.5219, 0.2307], ["F", "4e", 0.3167, 0.158, 0.3991], ["F", "4e", 0.3585, 0.0757, 0.9376], ["F", "4e", 0.3654, 0.5564, 0.0863], ["F", "4e", 0.3599, 0.2058, 0.1292], ["F", "4e", 0.4006, 0.7208, 0.5431], ["F", "4e", 0.4095, 0.5108, 0.6644], ["F", "4e", 0.4192, 0.6188, 0.8807]], "relaxed_in": "r²SCAN+rVV10", "starting_structure": "a measured one from the Crystallography Open Database"}, "ground_state": {"method": "r²SCAN+rVV10", "program": "dft", "energy_above_hull_meV_per_atom": 0, "magnetic_order": "none"}, "notes_on_the_results": {"notes": ["Without the coupling, neither edge is a threefold level that lies clear of the other bands, so no split-off energy is given."]}, "run_times": {"this_property": ["r²SCAN single point, 2 runs (80 atoms): 12 s (12 k-points) and 33 s (36 k-points) on 16 vCPUs (AMD EPYC).", "r²SCAN single point with band energies, 2 runs (80 atoms, 12 k-points): 27 s (bands at 10 k-points) and 84 s (bands at 39 k-points) on 16 vCPUs (AMD EPYC).", "r²SCAN+SOC single point with band energies (80 atoms, 12 k-points, with a search for the band edges over many further k-points): 1.7 min on 16 vCPUs (AMD EPYC).", "Together these used 69 vCPU-minutes."]}}